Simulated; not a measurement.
{"formula": "KPH2S2", "space_group": "C2/c", "property": "relaxed structure and formation energy", "method": {"name": "r²SCAN", "program": "dft", "known_error": "On compounds other than oxides and halides in our tests, it missed measured formation enthalpies by 0.06 eV per atom and volumes by 1.6% on average. Its competing phases and elements may have used any of our builds. Put on one zero, their energies agreed within 0.13 meV per atom in nine of ten, but about one magnetic run in fifty ended in another state."}, "notes": ["The hull is built from a list of measured and predicted phases of these elements, in the same method. Most of those were relaxed by a learned potential and then loosely by DFT, which in a few left the potential's cell as it was.", "The formation energy leaves out zero-point energy, which matters with so much hydrogen.", "The formation energy is relative to bcc K, black P (measured enthalpies usually start from red P or else from white P, which lies higher), H₂ molecules and orthorhombic S₈.", "Our list of phases has no other structure of this formula, so none was compared.", "The gap in r²SCAN is typically 20 to 30% too narrow, by our tests."], "caution": "Some of these results are doubtful; see the notes after them.", "values": {"formation_energy_eV_per_atom": -0.622, "energy_above_hull_meV_per_atom": 0, "cohesive_energy_eV_per_atom": 3.09, "band_gap_eV": 3.86, "gap_is_direct": false, "least_direct_gap_eV": 3.97, "density_g_per_cm3": 1.7, "volume_Å3_per_atom": 22.16, "magnetic_order": "none", "dimensions_of_bonding": 3, "is_polar": false, "nearest_neighbours_Å": {"P–H": 1.41, "P–S": 2.0, "K–S": 3.22}, "neighbours": {"K": "6 S (2 at 3.22, 2 at 3.23 and 2 at 3.25 Å)", "P": "2 H at 1.41 Å (101° apart) and 2 S at 2.00 Å (S–P–S 118°)", "H": "1 P at 1.41 Å", "S": "1 P at 2.00 Å and 3 K (1 at 3.22, 1 at 3.23 and 1 at 3.25 Å)"}, "lowest_mixture_of_other_formulas": [{"formula": "K4P2S6", "space_group": "P2_1/c", "share_of_atoms": 0.5, "formation_energy_eV_per_atom": -1.12, "structure_is_from": "the Materials Project"}, {"formula": "PH3S", "space_group": "R3m", "share_of_atoms": 0.208, "formation_energy_eV_per_atom": -0.127, "structure_is_from": "our own calculations"}, {"formula": "PH3", "space_group": "Pnma", "share_of_atoms": 0.167, "formation_energy_eV_per_atom": -0.032, "structure_is_from": "our own calculations"}, {"formula": "H2S", "space_group": "Pbcm", "share_of_atoms": 0.125, "formation_energy_eV_per_atom": -0.171, "structure_is_from": "the Materials Project"}], "energy_above_that_mixture_meV_per_atom": -9}, "structure": {"cell": {"a": 9.005, "b": 8.418, "c": 7.9, "beta": 117.35}, "sites": [["K", "4e", 0, 0.1096, 0.25], ["P", "4e", 0, 0.6623, 0.25], ["H", "8f", 0.0892, 0.4442, 0.9013], ["S", "8f", 0.1629, 0.2153, 0.6949]], "relaxed_in": "r²SCAN", "before_relaxation": {"source": "a calculated one, made by putting other elements into a structure from the Materials Project or the Crystallography Open Database and relaxing it with the learned potential PET-OMat", "space_group": "C2/c", "cell": {"a": 8.833, "b": 9.285, "c": 7.959, "beta": 114.68}, "sites": [["K", "4e", 0, 0.1252, 0.25], ["P", "4e", 0, 0.715, 0.25], ["H", "8f", 0.0822, 0.3818, 0.899], ["S", "8f", 0.1734, 0.1745, 0.703]]}}, "notes_on_the_results": {"notes": ["DFT reaches this structure both by itself and after a learned potential has taken the relaxation's first steps. No distortion of lower symmetry was looked for, except any that an order of spins or orbitals brings, so the crystal may be unstable against one.", "The crystal's relaxation moved far from the starting structure.", "No moments survive from a start with parallel spins.", "The band gap is indirect, from a point near k = (0.71, 0, −0.18) to the zone-boundary point k = (1, 0, −0.5). At their nearest, the two edges' k-points lie 0.27 Å⁻¹ apart. The least direct gap lies at the zone-boundary point k = (0, 1, 0). Here k is in the reciprocal axes of the conventional cell."]}, "run_times": {"relaxation_and_ground_state": ["The learned potential PET-MAD, first guess at the structure, which DFT may not use (12 atoms): 17 s on 4 vCPUs (AMD EPYC).", "r²SCAN single point, 3 runs (12 atoms): from 11 s (144 k-points) to 17 s (36 k-points, spin-polarised) on 4 vCPUs (Intel Xeon), summing to 44 s.", "r²SCAN relaxation, 4 runs (12 atoms): from 7 s (36 k-points, 2 steps) to 22 s (32 k-points, 13 steps) on 4 vCPUs (Intel Xeon), summing to 55 s.", "r²SCAN single point with band energies (12 atoms, 36 k-points, bands at 92 k-points): 7 s on 16 vCPUs (Intel Xeon).", "r²SCAN single point with band energies (12 atoms, 36 k-points, bands at 41 k-points): 12 s on 4 vCPUs (Intel Xeon).", "Together these used 10 vCPU-minutes."]}}